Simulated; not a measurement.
{"formula": "La4OsPtBr2", "space_group": "P2/m", "property": "Mössbauer parameters", "of": {"nucleus": "189Os"}, "method": {"name": "r²SCAN+rVV10", "program": "dft", "known_error": "These runs use's own PAW data, which differ from the ground state's."}, "notes": ["The parameters are for atoms at rest. Velocities are for the γ ray of 36.2 keV. The coupling is eQVzz, for the ground level's tabulated quadrupole moment Q of +860 mb (Stone, IAEA, INDC(NDS)-0833, 2021).", "The isomer shift is against a source of ¹⁸⁹Ir, from the density at the nucleus by a straight line that is fitted to the measured shifts of 5 sites. So few sites, none of them in an alloy, make the known error itself unsure, and three of them are complex ions, which we calculated in salts of our own choice. We haven't compared this nucleus's calculated couplings with measured ones.", "Spin–orbit coupling is left out, which can move the gradients at and beside Os and Pt. In our tests it moved some heavy elements' by next to nothing, and Bi's in Bi₂Se₃ by over half."], "values": {"sites": {"Os": {"isomer_shift_mm_per_s": -3.38, "quadrupole_coupling_mm_per_s": -11.52, "Vzz_1e21_V_per_m2": -16.2, "asymmetry": 0.51, "Vzz_axis": "at 71° to its shortest bond (to La)"}}}, "structure": {"cell": {"a": 7.255, "b": 4.197, "c": 8.16, "beta": 107.24}, "sites": [["La", "2m", 0.2555, 0, 0.8015], ["La", "2n", 0.2239, 0.5, 0.2005], ["Os", "1a", 0, 0, 0], ["Pt", "1e", 0.5, 0.5, 0], ["Br", "1f", 0, 0.5, 0.5], ["Br", "1g", 0.5, 0, 0.5]], "relaxed_in": "r²SCAN+rVV10", "starting_structure": "a calculated one from the Alexandria database"}, "ground_state": {"method": "r²SCAN+rVV10", "program": "dft", "energy_above_hull_meV_per_atom": 0, "magnetic_order": "none"}, "notes_on_the_results": {"notes": ["By Löwdin's projections in the DFT code, Os's d orbitals hold 7.26 electrons, and dxy + dx²−y² − (dxz + dyz)/2 − dz² is −0.03, with z along the axis of Vzz. These counts move charge from anions to cations, so they compare only between sites with like neighbours, and to about 0.03 electron. A positive imbalance makes Vzz more positive, but uneven p orbitals, which aren't counted, often outweigh it."]}, "run_times": {"this_property": ["r²SCAN+rVV10 single point with electric field gradients (8 atoms, 1,680 k-points): 38 s on 16 vCPUs (Intel Xeon).", "r²SCAN+rVV10 single point with electric field gradients on a coarser k-mesh as a check (8 atoms, 792 k-points): 2.3 min on 4 vCPUs (Intel Xeon).", "r²SCAN+rVV10 single point (8 atoms, 384 k-points): 24 s on 16 vCPUs (Intel Xeon).", "Together these used 26 vCPU-minutes."]}}